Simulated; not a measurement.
{"formula": "CaMo0.5Mn0.5O3", "space_group": "Pnma", "property": "random alloy", "of": {"alloy": "CaMo1-xMnxO3", "x": 0.5}, "method": {"name": "r²SCAN+U (U = 1.7 eV on Mn and 2.7 eV on Mo) on a special quasirandom cell of 80 atoms, at 0 K and without the entropy of mixing; the gap is HSE06's without spin–orbit coupling, from that cell's highest filled level to its lowest empty one", "program": "The DFT code, and icet 4.0 for the arrangement", "known_error": "In our tests on 44 magnetic insulators of 3d metals, HSE06 missed the measured gap, mostly an edge of absorption, by 0.7 eV on average, and was usually too wide."}, "notes": ["The gap is that of one small arrangement, whose outermost levels may lie on a few atoms, so it can differ in a larger cell.", "r²SCAN+U can choose the wrong magnetic order for an end member, or give one to a crystal that really has none.", "The distances are means over each shared site's 6 nearest atoms.", "The formation energy is relative to fcc Ca, Mn's fitted energy, Mo's fitted energy and O₂'s fitted energy."], "structure": {"cell": {"a": 5.601, "b": 7.621, "c": 5.449}, "sites": [["Ca", "4c", 0.0507, 0.25, 0.4921], [{"Mo": 0.5, "Mn": 0.5}, "4a", 0, 0, 0], ["O", "4c", 0.4702, 0.25, 0.5876], ["O", "8d", 0.2043, 0.5463, 0.6963]], "relaxed_in": "r²SCAN+U", "starting_structure": "one between the relaxed CaMoO3 and CaMnO3, both begun in the structure of CaMoO3, which is a measured one from the Crystallography Open Database"}, "values": {"band_gap_eV": 1.03, "mixing_energy_meV_per_atom": -37.1, "interaction_parameter_eV_per_shared_site": -0.743, "formation_energy_eV_per_atom": -2.624, "net_spin_moment_μB_per_atom": 0.0, "mean_sizes_of_spin_moments_in_atomic_spheres_μB": {"Mn": 3.34, "Mo": 0.39}, "density_g_per_cm3": 4.67, "volume_Å3_per_atom": 11.62, "volume_above_vegards_law_percent": 4.5, "mean_nearest_neighbour_distances_Å": {"Mo–O": 1.97, "Mn–O": 2.05}}, "ground_state": {"method": "r²SCAN+U", "program": "dft", "energy_above_hull_meV_per_atom": 28}, "notes_on_the_results": {"notes": ["Among measured and predicted phases the hull is of CaMn2O4 (Pbcm), Ca3MoO6 (R-3), CaMoO3 (P2_1/c) and CaMoO4 (I4_1/a), and lies 65 meV per atom below the end members in this structure, from which the mixing energy is taken.", "The cell's spins were started in the antiferromagnetic order that was found for CaMnO3, with its ions' orbitals filled as in the end members. No other start was tried, so a lower state may exist, and a real alloy's spins may be disordered. The mixing energy is taken from each end member's own lowest state, which for CaMoO3 is antiferromagnetic.", "The structure is the supercell's average, in CaMoO3's symmetry, and the atoms lie up to 0.30 Å from its sites. A learned potential took the relaxation's first steps, and DFT finished it."]}, "run_times": {"this_property": ["r²SCAN+U single point, 17 runs (20 atoms): from 10 s (24 k-points, spin-polarised, light settings) to 81 s (192 k-points, spin-polarised) on 4 vCPUs, summing to 8.2 min.", "r²SCAN+U single point, 17 runs (spin-polarised): from 10 s (20 atoms, 90 k-points, light settings) to 39 s (40 atoms, 48 k-points, light settings) on 16 vCPUs (AMD EPYC), summing to 6.4 min.", "r²SCAN+U search for the lowest filling of the orbitals, 2 runs (20 atoms, 18 k-points, spin-polarised, light settings): 15 s to 10 min each on 4 vCPUs (AMD EPYC 9R45).", "r²SCAN+U relaxation, 2 runs (20 atoms, spin-polarised): 47 s (72 k-points, 9 steps) and 92 s (36 k-points, 15 steps) on 4 vCPUs.", "r²SCAN+U relaxation (20 atoms, 90 k-points, spin-polarised, 12 steps): 80 s on 16 vCPUs (AMD EPYC).", "r²SCAN+U relaxation (20 atoms, 90 k-points, spin-polarised, 7 steps): 5 s on one H100 GPU.", "r²SCAN+U single point with band energies, 4 runs (20 atoms, 180 k-points, spin-polarised): from 44 s (bands at 8 k-points) to 3.4 min (bands at 92 k-points) on 4 vCPUs, summing to 6.3 min.", "r²SCAN+U single point with band energies (20 atoms, 180 k-points, bands at 27 k-points, spin-polarised): 46 s on 16 vCPUs (Intel Xeon).", "r²SCAN+U single point with band energies (20 atoms, 180 k-points, bands at 15 k-points, spin-polarised): 3 s on one H100 GPU.", "The learned potential PET-OMat, first guess at the structure, which DFT may not use (20 atoms): 10 s on 4 vCPUs (AMD EPYC).", "r²SCAN+U single point, 6 runs (20 atoms): from 15 s (96 k-points, light settings) to 23 s (96 k-points, spin-polarised, light settings) on 4 vCPUs, summing to 2.0 min.", "r²SCAN+U single point, 22 runs (spin-polarised): from 7 s (20 atoms, 96 k-points, light settings) to 4.2 min (80 atoms, 48 k-points) on 16 vCPUs, summing to 10 min.", "r²SCAN+U relaxation, 4 runs (spin-polarised): from 13 s (20 atoms, 54 k-points, 5 steps) to 7.8 min (80 atoms, 3×3×3 k-mesh, 7 steps) on 16 vCPUs (AMD EPYC), summing to 8.8 min.", "r²SCAN+U single point with band energies, 6 runs (spin-polarised): from 14 s (20 atoms, 192 k-points, bands at 44 k-points) to 13 min (80 atoms, 48 k-points, bands at 120 k-points) on 16 vCPUs, summing to 21 min.", "The learned potential PET-OMat, relaxations of the shaken end members, with the choice of their supercell (80 atoms): 35 s on 4 vCPUs (AMD EPYC).", "icet and the learned potential PET-OMat, search for a special quasirandom structure, and its relaxation to start DFT from (80 atoms): 2.9 min on 4 vCPUs (AMD EPYC).", "r²SCAN+U relaxation, unconverged (80 atoms, 3×3×3 k-mesh, spin-polarised, 6 steps): 14 min on 16 vCPUs (Intel Xeon).", "HSE06 single point, 2 runs (80 atoms, 8 k-points, spin-polarised): 3.8 to 4.3 min each on 32 vCPUs (AMD EPYC).", "PBEsol+U single point, 2 runs (80 atoms, 4 k-points, spin-polarised): 24 to 25 s each on 16 vCPUs (AMD EPYC).", "PBEsol+U search for the lowest filling of the orbitals (80 atoms, 4 k-points, spin-polarised, light settings): 12 min on 16 vCPUs (AMD EPYC).", "Together these used 27 vCPU-hours and 9 s of an H100.", "Its runs, timed or not, include those on its pure end members."]}}